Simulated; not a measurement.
{"formula": "Y2TiIr3Si4", "space_group": "P-4m2", "property": "relaxed structure and formation energy", "method": {"name": "r²SCAN", "program": "dft", "known_error": "On alloys and other crystals with few anions or none in our tests, it missed measured formation enthalpies by 0.05 eV per atom and volumes by 1.5% on average. Its competing phases and elements may have used any of our builds. Put on one zero, their energies agreed within 0.13 meV per atom in nine of ten, but about one magnetic run in fifty ended in another state."}, "notes": ["A learned potential took the relaxation's first steps, and DFT finished it. No distortion of lower symmetry was looked for, except any that an order of spins or orbitals brings, so the crystal may be unstable against one.", "The values with spin–orbit coupling rest on a further run, with no atom moved. All the others leave it out.", "The hull is built from a list of measured and predicted phases of these elements, in the same method. Most of those were relaxed by a learned potential and then loosely by DFT, which in a few left the potential's cell as it was.", "In our tests the cohesive energies of 22 transition metals missed by 0.4 eV per atom on average, and a compound carries its elements' errors in proportion.", "The states at the Fermi level are averaged over about 0.1 eV.", "A label such as Ir1 counts that element's sites, in the structure's order.", "The formation energy is relative to hcp Y (ferromagnetic in r²SCAN, unlike the real metal; the moments lower that metal by about 40 meV per Y atom), ω-Ti (lower in r²SCAN than its usual form), fcc Ir and diamond Si.", "Our list of phases has no other structure of this formula, so none was compared."], "values": {"formation_energy_eV_per_atom": -1.026, "energy_above_hull_meV_per_atom": 69, "cohesive_energy_eV_per_atom": 6.32, "band_gap_eV": 0.0, "states_at_fermi_level_per_eV_per_atom": 0.64, "unenhanced_sommerfeld_coefficient_mJ_per_K2_per_mol_of_atoms": 1.5, "density_g_per_cm3": 8.9, "volume_Å3_per_atom": 17.06, "magnetic_order": "none", "formation_energy_with_spin_orbit_eV_per_atom": -1.023, "band_gap_with_spin_orbit_eV": 0.0, "states_at_fermi_level_with_spin_orbit_per_eV_per_atom": 0.59, "dimensions_of_bonding": 3, "is_polar": false, "nearest_neighbours_Å": {"Ir–Si": 2.4, "Ti–Si": 2.53, "Y–Si": 3.07}, "neighbours": {"Y": "8 Si (4 at 3.07 and 4 at 3.26 Å), 6 Ir (4 at 3.13 and 2 at 3.34 Å) and 2 Ti at 3.34 Å", "Ti": "4 Si at 2.53 Å, 4 Ir at 2.86 Å and 4 Y at 3.34 Å", "Ir1": "4 Si at 2.53 Å, 4 Ti at 2.86 Å and 4 Y at 3.34 Å", "Ir2": "5 Si at 2.40 Å and 4 Y at 3.13 Å", "Si1 and Si2": "4 Ir at 2.40 Å, 4 Si at 2.86 Å and 4 Y at 3.26 Å", "Si3": "3 Ir (1 at 2.40 and 2 at 2.53 Å), 2 Ti at 2.53 Å and 4 Y at 3.07 Å"}, "shortest_distances_of_other_pairs_Å": {"Ir–Ir": 3.85}, "lowest_mixture_of_other_formulas": [{"formula": "YIr2Si2", "space_group": "I4/mmm", "share_of_atoms": 0.6, "formation_energy_eV_per_atom": -1.175, "structure_is_from": "the Materials Project"}, {"formula": "Ti5Si4", "space_group": "P4_12_12", "share_of_atoms": 0.18, "formation_energy_eV_per_atom": -0.819, "structure_is_from": "the Materials Project"}, {"formula": "YIrSi", "space_group": "Pnma", "share_of_atoms": 0.15, "formation_energy_eV_per_atom": -1.143, "structure_is_from": "the Materials Project"}, {"formula": "Y3IrSi3", "space_group": "C2/m", "share_of_atoms": 0.07, "formation_energy_eV_per_atom": -1.004, "structure_is_by_analogy": true}], "energy_above_that_mixture_meV_per_atom": 69}, "structure": {"cell": {"a": 4.044, "c": 10.432}, "sites": [["Y", "2g", 0, 0.5, 0.2549], ["Ti", "1a", 0, 0, 0], ["Ir", "1b", 0.5, 0.5, 0], ["Ir", "2g", 0, 0.5, 0.6236], ["Si", "1c", 0.5, 0.5, 0.5], ["Si", "1d", 0, 0, 0.5], ["Si", "2g", 0, 0.5, 0.8535]], "relaxed_in": "r²SCAN", "before_relaxation": {"source": "a calculated one from the Alexandria database", "space_group": "P-4m2", "cell": {"a": 4.067, "c": 10.459}, "sites": [["Y", "2g", 0, 0.5, 0.2542], ["Ti", "1a", 0, 0, 0], ["Ir", "1b", 0.5, 0.5, 0], ["Ir", "2g", 0, 0.5, 0.624], ["Si", "1c", 0.5, 0.5, 0.5], ["Si", "1d", 0, 0, 0.5], ["Si", "2g", 0, 0.5, 0.8544]]}}, "notes_on_the_results": {"notes": ["No lower state came from starting with parallel or opposed spins."]}, "run_times": {"relaxation_and_ground_state": ["The learned potential PET-MAD, first guess at the structure, which DFT may not use (10 atoms): 12 s on 4 vCPUs (AMD EPYC).", "r²SCAN single point, 10 runs: from 10 s (10 atoms, 200 k-points, light settings) to 47 s (20 atoms, 98 k-points, spin-polarised, light settings) on 4 vCPUs, summing to 3.8 min.", "r²SCAN single point (20 atoms, 128 k-points, spin-polarised, light settings): 16 s on 16 vCPUs (AMD EPYC).", "r²SCAN relaxation (10 atoms, 256 k-points, 6 steps): 12 s on 16 vCPUs (AMD EPYC).", "r²SCAN single point with band energies (10 atoms, 256 k-points, bands at 148 k-points): 11 s on 16 vCPUs (AMD EPYC).", "r²SCAN single point with density of states (10 atoms, 147 k-points, 1,176-point k-mesh for the density of states): 21 s on 4 vCPUs (AMD EPYC).", "r²SCAN+SOC single point with density of states (10 atoms, 147 k-points, 1,176-point k-mesh for the density of states): 25 s on 16 vCPUs (AMD EPYC).", "Together these used 34 vCPU-minutes."]}}